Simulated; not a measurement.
{"formula": "NiIr4ZnGa2", "space_group": "P4/mmm", "property": "electric field gradients and quadrupole couplings", "method": {"name": "r²SCAN", "program": "our DFT code", "known_error": "These runs use our DFT code's usual PAW data, as the ground state did."}, "notes": ["The gradients are for atoms at rest. Vzz is the tensor's principal value of largest size. A coupling is the size of eQVzz/h, for the isotope's tabulated quadrupole moment Q (Stone, IAEA, INDC(NDS)-0833, 2021). A site's number counts its element's sites in the structure's order.", "Spin–orbit coupling is left out, which can move the gradients at and beside Ir. In our tests it moved some heavy elements' by next to nothing, and Bi's in Bi₂Se₃ by over half.", "The gradients are those of the magnetic state, whose order, uneven filling of the orbitals or slight distortion can give a site a gradient or an asymmetry that the structure's symmetry forbids. Where it makes a site's atoms differ, the largest is given. An NQR line leaves out the hyperfine field of that order, which would split it.", "The remaining notes are on the crystal's structure and ground state.", "r²SCAN can give a metal moments that are too large, or that the real one lacks, and can choose the wrong order."], "caution": "Some of these results are doubtful; see the notes after them.", "values": {"sites": {"Ni": {"Vzz_1e21_V_per_m2": 1.0, "asymmetry": 0.0, "isotope": "61Ni", "quadrupole_coupling_size_MHz": 3.92, "highest_NQR_line_MHz": 1.96}, "Ir": {"Vzz_1e21_V_per_m2": 1.89, "asymmetry": 0.21, "Vzz_axis": "at right angles to c", "isotope": "191Ir", "quadrupole_coupling_size_MHz": 37.3, "highest_NQR_line_MHz": 18.8}, "Zn": {"Vzz_1e21_V_per_m2": -0.06, "asymmetry": 0.0, "isotope": "67Zn", "quadrupole_coupling_size_MHz": 0.166, "highest_NQR_line_MHz": 0.05}, "Ga1": {"Vzz_1e21_V_per_m2": -0.62, "asymmetry": 0.0, "isotope": "69Ga", "quadrupole_coupling_size_MHz": 2.56, "highest_NQR_line_MHz": 1.28}, "Ga2": {"Vzz_1e21_V_per_m2": 0.67, "asymmetry": 0.0, "isotope": "69Ga", "quadrupole_coupling_size_MHz": 2.77, "highest_NQR_line_MHz": 1.39}}}, "structure": {"cell": {"a": 4.238, "c": 5.974}, "sites": [["Ni", "1a", 0, 0, 0], ["Ir", "4i", 0, 0.5, 0.2454], ["Zn", "1d", 0.5, 0.5, 0.5], ["Ga", "1b", 0, 0, 0.5], ["Ga", "1c", 0.5, 0.5, 0]], "relaxed_in": "r²SCAN", "starting_structure": "a calculated one from the Open Quantum Materials Database"}, "ground_state": {"method": "r²SCAN", "program": "our DFT code", "energy_above_hull_meV_per_atom": 19, "magnetic_order": "ferromagnetic"}, "notes_on_the_results": {"notes": ["By Löwdin's projections in our DFT code, Ir's d orbitals hold 8.20 electrons, and dxy + dx²−y² − (dxz + dyz)/2 − dz² is +0.08, with z along the axis of Vzz. These counts move charge from anions to cations, so they compare only between sites with like neighbours, and to about 0.03 electron. A positive imbalance makes Vzz more positive, but uneven p orbitals, which aren't counted, often outweigh it.", "The gradient at Ir is less sure than the known error says.", "The gradient at Ni is less sure than the known error says. In our repeats of gradients over 0.3 × 10²¹ V/m² that passed our other checks, our DFT code's and VASP's sizes differed by over a quarter at 17 of 48 sites of Ni, against 4% of the sites of most other elements.", "At Ni, Zn, Ga1 and Ga2, a coarser mesh of k-points may change the gradient by up to a quarter, or by 0.04 × 10²¹ V/m² where it is small."]}, "run_times": {"this_property": ["Our DFT code, r²SCAN single point with electric field gradients (8 atoms, 3,528 k-points, spin-polarised): 2.4 min on 16 vCPUs (Intel Xeon).", "Our DFT code, r²SCAN single point with electric field gradients on a coarser k-mesh as a check (8 atoms, 1,694 k-points, spin-polarised): 94 s on 4 vCPUs (Intel Xeon).", "Our DFT code, r²SCAN single point (8 atoms, 864 k-points, spin-polarised): 85 s on 4 vCPUs (AMD EPYC).", "Together these used 50 vCPU-minutes."]}}